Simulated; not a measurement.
{"formula": "MgTaRuRh", "space_group": "F-43m", "property": "Mössbauer parameters", "of": {"nucleus": "99Ru"}, "method": {"name": "r²SCAN", "program": "dft", "known_error": "In our tests its isomer shifts missed 11 measured ones by 0.06 mm/s on average, of a range of 1.9."}, "notes": ["The parameters are for atoms at rest. Velocities are for the γ ray of 89.4 keV.", "The isomer shift is against Ru metal, from the density at the nucleus by a straight line that is fitted to the measured shifts of 11 sites. Four of those are complex ions, which we calculated in salts of our own choice.", "The values leave out spin–orbit coupling."], "values": {"sites": {"Ru": {"isomer_shift_mm_per_s": -0.22, "quadrupole_coupling_mm_per_s": 0}}}, "structure": {"cell": {"a": 6.222}, "sites": [["Mg", "4a", 0, 0, 0], ["Ta", "4b", 0.5, 0.5, 0.5], ["Ru", "4c", 0.25, 0.25, 0.25], ["Rh", "4d", 0.75, 0.75, 0.75]], "relaxed_in": "r²SCAN", "starting_structure": "a calculated one from the Alexandria database"}, "ground_state": {"method": "r²SCAN", "program": "dft", "energy_above_hull_meV_per_atom": 0, "magnetic_order": "none"}, "notes_on_the_results": {"notes": ["By Löwdin's projections, Ru's d orbitals hold 7.64 electrons. These counts move charge from anions to cations, so they compare only between sites with like neighbours, and to about 0.03 electron."]}, "run_times": {"this_property": ["r²SCAN single point with electric field gradients, 2 runs (4 atoms): 17 s (19×19×19 k-mesh) and 37 s (26×26×26 k-mesh) on 4 vCPUs (AMD EPYC).", "r²SCAN single point (4 atoms, 15×15×15 k-mesh): 10 s on 4 vCPUs (AMD EPYC).", "Together these used 4.3 vCPU-minutes."]}}